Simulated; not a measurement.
{"material": "amorphous Sn₇₅Zn₁₅In₁₀ oxide", "family": "amorphous oxide semiconductors", "design": {"base": "Sn", "second": "Zn", "second_percent": 15, "third": "In", "third_percent": 10, "fourth": null, "fourth_percent": 0}, "nominal_atomic_percent": {"In": 3.57, "O": 64.29, "Sn": 26.79, "Zn": 5.36}, "method": "The learned potential PET-MAD-S 1.6 cooled 6 melts of about 101 atoms (starting temperature 3400 to 3800 K) at 75 to 84 K/ps, with its pressure corrected to DFT's, to 45% of their starting temperature, and then to 300 K in a few ps. r²SCAN+rVV10 then relaxed each glass's atoms and volume at 0 K. Springs kept the hot anions from pairing. So fast a quench leaves more disorder than a real glass has, and the composition may really crystallise or unmix. VASP then calculated the cells in r²SCAN+rVV10 at one k-point, without spin. A cell counts as relaxed if no force is over 0.15 eV/Å. A learned potential proposes how the ions follow a strain or a field, and directions in which it slides are pinned. That can leave one cell's modulus a fifth too high. The moduli are Voigt's averages, an upper bound. Neighbours are counted within 1.32 times the cation's usual distance to its three nearest anions, and their means are over the cations. The mean bond length averages each kind of bond's median. The formation energy is from the elements' crystals and molecules, whose runs had their own cutoff and k-meshes, with no correction. The electrons' responses are plain r²SCAN's. ε∞ is from our DFT code, by perturbation theory on a 3×3×3 mesh, with the cells as VASP had relaxed them. The ions' part of κ is VASP's, with Born charges from a finite field at one k-point. The spectrum is VASP's, of independent electrons on a 3×3×3 mesh, with the empty bands raised by HSE06's shift. Tauc's line is fitted where α is 30,000 to 200,000 per cm, and no gap is given where it ends well below the cells' lowest transitions. The index is at 633 nm, from our DFT code's ε∞, with that spectrum's dispersion.", "check_against_measurements": {"summary": "Against measurements on dense films and bulk glasses of oxides and oxynitrides, this method's mean error, and its root-mean-square error in a change, were: density 1% low and 5% (45 cases); Young's modulus 18% low and 21% (29 cases); index 1% high and 3% (34 cases); dielectric constant κ 3% low and 37% (76 cases); Tauc gap 13% low and 23% (31 cases, and 1 with no value). Over amorphous materials of all sorts, they were 1% high and 2% for 50 bond lengths, and 1% high and 13% for 53 coordination numbers. No formation energy or thermal conductivity was compared. Those cases had ε∞ from VASP's finite field at one k-point, so the index and κ with our DFT code's ε∞ haven't been compared with measurements.", "properties": {"density": {"bar": "met", "least_change_taken_as_resolved": "12%"}, "Young's modulus": {"bar": "missed, with an error in a change of 21% (23% among films), against a bar of 11% and 64% for predicting no change", "least_change_taken_as_resolved": "26%"}, "refractive index": {"bar": "missed, with an error in a change of 4.1% among films, against a bar of 3.5% and 19% for predicting no change", "least_change_taken_as_resolved": "7%"}, "dielectric constant κ": {"bar": "missed, with an error in a change of 37% (45% among films), against a bar of 15% and 90% for predicting no change", "least_change_taken_as_resolved": "57%"}, "mean bond length": {"bar": "missed, with an error in a change of 2.7% among films, against a bar of 2% and 22% for predicting no change", "least_change_taken_as_resolved": "4%"}, "mean coordination number": {"bar": "missed, with an error in a change of 13% (15% among films), against a bar of 10% and 69% for predicting no change", "least_change_taken_as_resolved": "17%"}}}, "density_g_per_cm3": {"mean": 6.59, "standard_error": 0.047, "cells": 6}, "youngs_modulus_gpa": {"mean": 124.961, "standard_error": 3.979, "cells": 6}, "refractive_index": {"mean": 2.152, "standard_error": 0.018, "cells": 4}, "static_dielectric_constant": {"mean": 15.535, "standard_error": 0.414, "cells": 4}, "mean_coordination": {"mean": 5.69, "standard_error": 0.028, "cells": 6}, "mean_bond_length_angstrom": {"mean": 2.07, "standard_error": 0.002, "cells": 6}, "formation_energy_ev_per_atom": {"mean": -1.733, "standard_error": 0.005, "cells": 6}, "reuss_lower_bound_on_youngs_modulus_gpa": 108.916, "neighbours": {"In": {"O": {"number": 5.727, "median_distance_angstrom": 2.163}}, "O": {"In": {"number": 0.324, "median_distance_angstrom": 2.163}, "Sn": {"number": 2.432, "median_distance_angstrom": 2.064}, "Zn": {"number": 0.404, "median_distance_angstrom": 2.034}}, "Sn": {"O": {"number": 5.84, "median_distance_angstrom": 2.064}}, "Zn": {"O": {"number": 4.906, "median_distance_angstrom": 2.034}}}, "notes_on_the_results": {"remarks": ["HSE06's highest filled and lowest empty levels at Γ, which may be a defect's, lie 2.37, 2.34, 2.00, 2.19 eV apart in the cells. It puts the six levels on each side of the gap 1.16 eV further apart, on average, than r²SCAN does.", "No Tauc gap is given, since the fitted line ends below the cells' lowest transitions.", "The cells' own indices are 2.120, 2.151, 2.201, 2.135, and those cells' mean density is 6.602 g/cm³."]}, "run_times": ["r²SCAN response to a field in our DFT code, 4 runs (98 to 103 atoms): 29 to 31 s each on one H100."]}